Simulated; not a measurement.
{"material": "amorphous BNbO₄ on Si", "family": "amorphous insulators on silicon, germanium and other cubic channels", "design": {"channel": "Si", "host": "B", "guest": "Nb", "share": 0.5, "nitrogen": 0}, "what": "one cell of amorphous BNbO₄", "formula": "Nb18B18O72", "method": "Quenched from the melt with the learned potential PET-MAD, which also gave the vibrations, and relaxed with its cell in r²SCAN (our DFT code). The gap with vibrations is from one snapshot, so its difference from the gap at rest is noisy. A gap is at Γ. It passes over one filled level for every 20 anions, and up to as many empty ones that are spread over fewer than ten atoms. The number of empty levels that are passed over is 1 in r²SCAN, 3 in HSE06, and in dielectric-dependent PBE0 3 at rest and 3 in the snapshot. So those four gaps may not all end on the same level. With 1 empty level passed over in each, and the same filled ones, the gaps would be 3.67, 4.76, 5.99 and 5.72 eV. Our DFT code is version 0.2.0, and VASP is version 6.6.1, in our patched build r10. PET-MAD gives forces in two ways, as the gradient of its energy and by a quicker direct prediction, which needn't agree with it. This cell was quenched with the gradient, and the glasses in the method's own check against measurements with the direct forces. The optical permittivity is from r²SCAN in VASP.", "check_against_measurements": {"summary": "This method failed its check, against internal photoemission from one group on 12 channels and photoemission from seven groups on silicon. Between channels, a change in the insulator's conduction edge over the channel's valence edge was 0.68 eV off (root mean square), where 0.5 was allowed and predicting no change gives 0.70. A change of insulator was 0.69 eV off for electrons, against 0.64, and 0.87 for holes, against 0.92. Without silica, both were about twice as far off as predicting no change. Against internal photoemission, the conduction edges of insulators other than silica lay 0.5 eV too low on silicon, on average, and 0.5 eV too high on germanium. Barriers for holes were 0.7 eV too high on average, and Al₂O₃'s and HfO₂'s on silicon 0.9 to 2.3 eV too high. Nine of the alloy channels weren't compared, SiGe among them. The channel's gap, which the barrier for electrons subtracts, is unchecked, as are the density, the permittivity and the bonds.", "properties": {}}, "caveats": ["By our own rule, a cell is partly crystallised if its cations' strongest Bragg peak is over half a perfect crystal's. Glassy ones have 0.15 to 0.4 of it, and some lie between.", "The hybrid's gaps of these glasses can miss those of real films by about 2 eV either way. Silica's is 9.9 eV against a measured 8.9 (Afanas'ev and Stesmans, 2000)."], "quench_ps": 14.1, "partly_crystallised": false, "density_g_cm3": 3.032, "optical_permittivity_zz": 3.328, "gap_ev": {"r2scan": 3.673, "hse06": 4.922, "dielectric_dependent_pbe0": 6.163, "dielectric_dependent_pbe0_with_vibrations": 5.858}, "cations": {"B": {"anions_around": 3.056, "median_bond_angstrom": 1.37}, "Nb": {"anions_around": 5.333, "median_bond_angstrom": 1.935}}, "largest_force_left_ev_angstrom": 0.083, "structure_from_learned_potential": {"lattice_angstrom": [[12.087, 0.0, 0.0], [0.0, 12.087, 0.0], [0.0, 0.0, 12.087]], "sites_fractional": [["O", 0.2939, 0.0242, 0.2485], ["O", 0.7277, 0.5997, 0.1725], ["O", 0.6863, 0.4429, 0.5227], ["O", 0.9468, 0.625, 0.6578], ["O", 0.6622, 0.6036, 0.9033], ["O", 0.315, 0.8253, 0.9171], ["Nb", 0.6123, 0.5872, 0.7613], ["Nb", 0.9257, 0.4327, 0.3827], ["Nb", 0.4647, 0.6925, 0.2974], ["O", 0.4737, 0.6824, 0.7911], ["Nb", 0.4897, 0.3813, 0.0992], ["O", 0.6012, 0.2662, 0.8643], ["O", 0.2394, 0.1309, 0.0042], ["Nb", 0.9018, 0.8158, 0.0368], ["Nb", 0.8737, 0.2224, 1.0], ["O", 0.5665, 0.2494, 0.057], ["B", 0.2779, 0.3656, 0.1769], ["O", 0.5671, 0.4949, 0.0473], ["O", 0.1917, 0.8584, 0.2409], ["O", 0.6813, 0.7191, 0.7052], ["B", 0.7196, 0.4102, 0.6243], ["B", 0.896, 0.8213, 0.4375], ["B", 0.7533, 0.9968, 0.6374], ["O", 0.9391, 0.7024, 0.925], ["O", 0.3106, 0.6611, 0.2613], ["O", 0.8475, 0.3547, 0.042], ["B", 0.2721, 0.8284, 0.0223], ["O", 0.4891, 0.0588, 0.6171], ["O", 0.8751, 0.9419, 0.1272], ["O", 0.1025, 0.0227, 0.8307], ["B", 0.8941, 0.0381, 0.1846], ["O", 0.4233, 0.1536, 0.4163], ["O", 0.3068, 0.9121, 0.0901], ["O", 0.9755, 0.2283, 0.6291], ["Nb", 0.0592, 0.2446, 0.4905], ["O", 0.9051, 0.557, 0.4777], ["B", 0.6992, 0.5525, 0.2705], ["O", 0.3643, 0.3142, 0.6594], ["O", 0.6059, 0.0016, 0.4022], ["B", 0.6322, 0.2238, 0.9686], ["O", 0.4845, 0.9445, 0.7758], ["O", 0.8882, 0.7867, 0.3282], ["O", 0.4427, 0.6635, 0.4552], ["Nb", 0.0171, 0.6873, 0.789], ["Nb", 0.4552, 0.2944, 0.8152], ["B", 0.2557, 0.2719, 0.6761], ["B", 0.9742, 0.7425, 0.2727], ["O", 0.3419, 0.4441, 0.1303], ["O", 0.0696, 0.3955, 0.4459], ["O", 0.7111, 0.0936, 0.5899], ["Nb", 0.1541, 0.1584, 0.8944], ["O", 0.4973, 0.4458, 0.7509], ["B", 0.9126, 0.6429, 0.5524], ["Nb", 0.1742, 0.6982, 0.2035], ["O", 0.4396, 0.1358, 0.7909], ["O", 0.5564, 0.7935, 0.9715], ["O", 0.1299, 0.5548, 0.1545], ["O", 0.7477, 0.3037, 0.6431], ["O", 0.8846, 0.7494, 0.5236], ["O", 0.5176, 0.6779, 0.1432], ["O", 0.6301, 0.2475, 0.4213], ["O", 0.8428, 0.0217, 0.7016], ["Nb", 0.6084, 0.3946, 0.3905], ["B", 0.0961, 0.4567, 0.1958], ["O", 0.6046, 0.58, 0.3279], ["O", 0.9049, 0.0323, 0.2962], ["O", 0.3373, 0.27, 0.2068], ["O", 0.8972, 0.2925, 0.4272], ["O", 0.7185, 0.4856, 0.7093], ["O", 0.2897, 0.528, 0.5948], ["O", 0.7231, 0.1625, 0.9815], ["B", 0.2626, 0.9292, 0.1937], ["Nb", 0.4148, 0.4648, 0.5989], ["O", 0.1346, 0.6132, 0.8137], ["O", 0.0576, 0.8405, 0.7747], ["O", 0.5474, 0.3755, 0.2443], ["O", 0.4795, 0.8319, 0.3031], ["O", 0.0332, 0.2287, 0.9561], ["O", 0.7571, 0.4623, 0.3156], ["O", 0.4022, 0.3361, 0.9451], ["Nb", 0.8415, 0.1846, 0.687], ["O", 0.7056, 0.8971, 0.6249], ["O", 0.1829, 0.1989, 0.3842], ["B", 0.4708, 0.0478, 0.7269], ["O", 0.9024, 0.1358, 0.1312], ["Nb", 0.4594, 0.8151, 0.8621], ["O", 0.2012, 0.7477, 0.0539], ["O", 0.1676, 0.368, 0.1993], ["O", 0.0049, 0.1001, 0.4503], ["O", 0.8595, 0.2184, 0.8286], ["O", 0.5292, 0.5906, 0.6074], ["Nb", 0.31, 0.1597, 0.3167], ["B", 0.9425, 0.021, 0.4002], ["Nb", 0.6385, 0.658, 0.0538], ["B", 0.517, 0.6788, 0.5358], ["O", 0.9157, 0.9289, 0.4633], ["B", 0.0438, 0.9271, 0.846], ["O", 0.7564, 0.7689, 0.0397], ["O", 0.5782, 0.7733, 0.547], ["O", 0.4665, 0.4168, 0.4563], ["O", 0.9836, 0.746, 0.1574], ["O", 0.2381, 0.2484, 0.7854], ["O", 0.0643, 0.6959, 0.3223], ["B", 0.6571, 0.7966, 0.6257], ["O", 0.9759, 0.9183, 0.9369], ["Nb", 0.5709, 0.107, 0.4866], ["O", 0.1852, 0.2559, 0.5925], ["O", 0.9926, 0.4462, 0.242]]}, "structure_after_r2scan": {"lattice_angstrom": [[11.449, -0.231, -0.393], [-0.231, 11.733, 0.206], [-0.393, 0.206, 12.329]], "sites_fractional": [["O", 0.2098, 0.9917, 0.2883], ["O", 0.7282, 0.5978, 0.1716], ["O", 0.62, 0.4711, 0.5365], ["O", 0.9528, 0.5986, 0.6641], ["O", 0.6441, 0.6138, 0.923], ["O", 0.2876, 0.827, 0.9579], ["Nb", 0.59, 0.6181, 0.7782], ["Nb", 0.9295, 0.4295, 0.3757], ["Nb", 0.4553, 0.7149, 0.2872], ["O", 0.4376, 0.6917, 0.817], ["Nb", 0.4732, 0.4129, 0.0871], ["O", 0.6266, 0.309, 0.8623], ["O", 0.3016, 0.0908, 0.9613], ["Nb", 0.9449, 0.7928, 0.0307], ["Nb", 0.9287, 0.2359, 0.9934], ["O", 0.617, 0.3524, 0.0475], ["B", 0.244, 0.3111, 0.1526], ["O", 0.5034, 0.5639, 0.0728], ["O", 0.1565, 0.7972, 0.2711], ["O", 0.6529, 0.7663, 0.7373], ["B", 0.6955, 0.4576, 0.6258], ["B", 0.902, 0.7951, 0.4299], ["B", 0.7626, 0.0354, 0.6669], ["O", 0.9418, 0.676, 0.9226], ["O", 0.3136, 0.6377, 0.2292], ["O", 0.9725, 0.3726, 0.0484], ["B", 0.227, 0.8258, 0.0494], ["O", 0.4987, 0.0378, 0.6159], ["O", 0.9599, 0.9203, 0.1267], ["O", 0.1332, 0.9975, 0.7985], ["B", 0.9456, 0.0237, 0.1703], ["O", 0.4171, 0.1252, 0.4098], ["O", 0.2494, 0.9032, 0.1274], ["O", 0.9822, 0.2488, 0.6323], ["Nb", 0.0562, 0.2403, 0.4906], ["O", 0.8969, 0.5351, 0.4879], ["B", 0.6935, 0.5518, 0.2679], ["O", 0.3851, 0.323, 0.637], ["O", 0.634, 0.0115, 0.4161], ["B", 0.6697, 0.2974, 0.9703], ["O", 0.4419, 0.9533, 0.7817], ["O", 0.8825, 0.7455, 0.3294], ["O", 0.4653, 0.6792, 0.4437], ["Nb", 0.0281, 0.6482, 0.7986], ["Nb", 0.468, 0.3119, 0.8059], ["B", 0.2801, 0.2668, 0.6609], ["B", 0.9543, 0.6841, 0.2748], ["O", 0.3085, 0.3979, 0.1077], ["O", 0.0815, 0.3947, 0.4436], ["O", 0.7172, 0.1296, 0.6076], ["Nb", 0.1953, 0.1318, 0.8662], ["O", 0.4885, 0.4697, 0.7463], ["B", 0.919, 0.6213, 0.5571], ["Nb", 0.1481, 0.6446, 0.2008], ["O", 0.4846, 0.1524, 0.7708], ["O", 0.5486, 0.8191, 0.9758], ["O", 0.1073, 0.5082, 0.1398], ["O", 0.7576, 0.3617, 0.6447], ["O", 0.9052, 0.7346, 0.5264], ["O", 0.5654, 0.7542, 0.1767], ["O", 0.6175, 0.2638, 0.4327], ["O", 0.8426, 0.0714, 0.746], ["Nb", 0.5753, 0.4069, 0.3813], ["B", 0.0457, 0.3982, 0.1495], ["O", 0.5933, 0.5789, 0.3145], ["O", 0.9395, 0.0374, 0.2787], ["O", 0.3076, 0.2159, 0.1903], ["O", 0.8938, 0.2844, 0.4278], ["O", 0.7024, 0.5387, 0.7054], ["O", 0.2763, 0.5308, 0.5754], ["O", 0.7614, 0.2317, 0.9984], ["B", 0.2068, 0.8931, 0.231], ["Nb", 0.4157, 0.4882, 0.5766], ["O", 0.1391, 0.5597, 0.8368], ["O", 0.093, 0.7998, 0.7776], ["O", 0.5157, 0.3734, 0.2376], ["O", 0.414, 0.852, 0.3006], ["O", 0.0788, 0.1929, 0.94], ["O", 0.7466, 0.4602, 0.3234], ["O", 0.4189, 0.3439, 0.9371], ["Nb", 0.8459, 0.2362, 0.6991], ["O", 0.7325, 0.9263, 0.6447], ["O", 0.1762, 0.2078, 0.3822], ["B", 0.4761, 0.0501, 0.721], ["O", 0.9378, 0.119, 0.1026], ["Nb", 0.4251, 0.828, 0.8801], ["O", 0.1404, 0.7401, 0.0617], ["O", 0.1293, 0.3094, 0.1686], ["O", 0.0013, 0.089, 0.457], ["O", 0.8909, 0.2793, 0.8368], ["O", 0.496, 0.6404, 0.6246], ["Nb", 0.2833, 0.1319, 0.319], ["B", 0.9523, 0.0097, 0.3867], ["Nb", 0.6425, 0.6927, 0.0652], ["B", 0.5234, 0.7097, 0.5375], ["O", 0.9178, 0.9093, 0.4359], ["B", 0.0798, 0.8967, 0.8329], ["O", 0.7808, 0.7834, 0.0346], ["O", 0.6046, 0.7978, 0.5474], ["O", 0.4261, 0.4291, 0.432], ["O", 0.9621, 0.6912, 0.1635], ["O", 0.2785, 0.2481, 0.7733], ["O", 0.0355, 0.6087, 0.3202], ["B", 0.6627, 0.8308, 0.6431], ["O", 0.017, 0.8956, 0.9241], ["Nb", 0.573, 0.1098, 0.4896], ["O", 0.1969, 0.2292, 0.5909], ["O", 0.967, 0.4008, 0.2361]]}, "run_times": ["r²SCAN and HSE06 on the channel's crystal in our DFT code (8 atoms): 26 s on 16 vCPUs (Intel Xeon).", "melt and quench of the insulator on the channel with PET-MAD, 10 runs (224 atoms): 628 to 1,388 s each on 16 vCPUs (AMD EPYC, Intel Xeon).", "r²SCAN relaxation of the stack in our DFT code, 10 runs (224 atoms): 188 to 330 s each on 16 vCPUs (Intel Xeon).", "melt, quench and vibrations of the glass with PET-MAD, on its energy's gradient, 6 runs (108 atoms): 3,241 to 3,745 s each on 4 vCPUs (AMD EPYC).", "r²SCAN relaxation of the glass in our DFT code, 6 runs (108 atoms): 176 to 920 s each on 16 vCPUs (AMD EPYC, Intel Xeon).", "levels of the glass in our DFT code, once with HSE06 and twice with dielectric-dependent PBE0, 6 runs (108 atoms): 249 to 489 s each on 16 vCPUs (AMD EPYC, Intel Xeon)."]}